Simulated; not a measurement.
{"formula": "La3Mo4O16F", "space_group": "P-1", "property": "point defect", "of": {"defect": "S on F's site"}, "method": {"name": "r²SCAN supercell at one k-point, searched from several starting structures in PBEsol, relaxed in VASP, given its energies by single points in our DFT code, corrected for its size, and set against HSE06's band edges", "program": "VASP 6.6.1 for the supercells' structures, with our DFT code for their energies, our DFT code for the band edges and the permittivity, and pydefect 0.10.1 for the correction", "known_error": "Twenty-four acceptors' levels were 0.26 eV from measured ones on average, and mostly too deep; formation energies were 0.5 eV off for Schottky and Frenkel pairs, nearly all in halides, and a like calculation of neutral oxygen vacancies was 0.8 eV off. All those tests but the oxygen vacancies' had VASP's energies for the supercells, and not our DFT code's. The cells weren't relaxed again in our DFT code, which would usually change the energies only slightly. A capture's relaxation and emission peak are more sensitive to that."}, "notes": ["Charges from +3 to −1 were calculated, in a supercell of 96 atoms whose images lie 9.4 Å apart. There, at one mean-value k-point, away from Γ, VASP relaxed 16 defect structures with PBEsol, and then, with r²SCAN, the best at each charge that the defect held. A relaxation stops, often at its first step in the second functional, once it is predicted to gain under 4 meV more in the first or 8 meV in the second, and that gain is counted. One that runs out of steps may have up to 50 meV left. The size correction (after Kumagai and Oba) uses a static permittivity of 11.8 to 14.1 by axis.", "No charge more positive than +3 was calculated, though it may reach one, so a level may be missing, and the formation energy too high. Only the nearest neighbours are listed, so longer bonds may be left out. In such a compound of Mo, HSE06's gap may be too wide as well as too narrow, and the levels' depths err with it. The edges' error also passes into the formation energies of charged states, and of those with a shallow or localised carrier.", "The remaining notes are on the crystal's structure and ground state.", "In a wide-gap oxide of Ti, V, Nb, Ta, Mo or W, the gap in r²SCAN is typically 0 to 15% below the measured edge of absorption, by our tests."], "caution": "Some of these results are doubtful; see the notes after them.", "structure": {"cell": {"a": 7.255, "b": 7.461, "c": 14.74, "alpha": 102.36, "beta": 101.33, "gamma": 100.24}, "sites": [["La", "2i", 0.1085, 0.1643, 0.2389], ["La", "2i", 0.2162, 0.7206, 0.3774], ["La", "2i", 0.2797, 0.6555, 0.1052], ["Mo", "2i", 0.1603, 0.4255, 0.8309], ["Mo", "2i", 0.2286, 0.2598, 0.4883], ["Mo", "2i", 0.3089, 0.0918, 0.015], ["Mo", "2i", 0.4003, 0.9246, 0.6715], ["O", "2i", 0.0291, 0.7859, 0.2139], ["O", "2i", 0.0697, 0.2275, 0.5616], ["O", "2i", 0.0915, 0.5448, 0.9321], ["O", "2i", 0.1249, 0.543, 0.7412], ["O", "2i", 0.1429, 0.9613, 0.9081], ["O", "2i", 0.164, 0.4168, 0.4186], ["O", "2i", 0.191, 0.9176, 0.7151], ["O", "2i", 0.2086, 0.0572, 0.3921], ["O", "2i", 0.24, 0.3051, 0.0436], ["O", "2i", 0.2631, 0.9957, 0.1141], ["O", "2i", 0.3346, 0.8928, 0.5466], ["O", "2i", 0.3951, 0.388, 0.8611], ["O", "2i", 0.4349, 0.8498, 0.2765], ["O", "2i", 0.4505, 0.8272, 0.0001], ["O", "2i", 0.4635, 0.3375, 0.5595], ["O", "2i", 0.4752, 0.2444, 0.3], ["F", "2i", 0.2317, 0.4854, 0.2309]], "relaxed_in": "r²SCAN", "starting_structure": "a calculated one from the Materials Project"}, "values": {"host_band_gap_eV": 5.09, "stable_charges": [3, 1, -1], "further_charges_may_be_stable": true, "transition_levels": [{"charges": "+3/+1", "above_valence_band_eV": 2.63, "below_conduction_band_eV": 2.46}, {"charges": "+1/-1", "above_valence_band_eV": 3.08, "below_conduction_band_eV": 2.01}], "formation_energy_with_fermi_level_at_valence_band_top_eV": {"+3": null, "+2": -2.9, "+1": null, "0": 2.71, "-1": 5.54}, "formation_energy_with_fermi_level_in_mid_gap_eV": null, "growth_for_these_energies": {"favours_the_defect": "most", "chemical_potentials_from_elements_at_0_K_eV": {"S": -0.23, "F": -3.62}, "in_equilibrium_with": ["the phases into which the crystal would decompose, in its place", "solid LaF₃ from the Materials Project", "solid La₂Mo₃O₁₂ from the Materials Project", "solid MoS₂ from the Materials Project", "solid La₆Mo₈O₃₃", "solid La₂(SO₄)₃ (structure by analogy)"]}, "capture_of_a_carrier": {"charge_before": -1, "captures": "hole", "zero_phonon_line_eV": 2.83, "relaxation_energy_eV": 0.88, "mean_phonon_energy_meV": 51, "huang_rhys_factor": null, "classical_barrier_to_nonradiative_capture_eV": null, "emission_peak_if_radiative_eV": 1.95, "emission_width_at_300_K_eV": 0.57}}, "ground_state": {"method": "r²SCAN", "program": "our DFT code", "energy_above_hull_meV_per_atom": 8, "magnetic_order": "none"}, "notes_on_the_results": {"notes": ["Aligned by the mean electrostatic potential, HSE06's valence-band top lies 0.69 eV below r²SCAN's, and its conduction-band bottom 0.40 eV above r²SCAN's, whose gap is 4.00 eV with the supercell's settings. Unless it is said below, a deep level stays put while those edges move, so its depth changes by that edge's shift.", "The formation energies and levels are from single points in our DFT code with r²SCAN, at the same k-point, on the structures that VASP relaxed: the perfect cell's and the defect's at charges of +3, +2, +1, 0 and −1. The elements' energies are our DFT code's too, as the chemical potentials are. The structures, the spins, the orbitals that decide which states count and the relaxation that follows a capture are VASP's. So are r²SCAN's own gap and band edges above, and the energy by which the perfect crystal traps a carrier, which therefore compares only roughly with the energies here.", "The level (+3/+1) takes more than one electron at once (negative U), and there the charge +2 lies 0.35 eV higher. The level (+1/−1) takes more than one electron at once (negative U), and there the charge 0 lies 0.25 eV higher.", "At a charge of −1, it has 3 La at 2.67 to 2.78 Å and 6 O at 2.88 to 3.20 Å, where F had 3 La at 2.44 to 2.51 Å and 8 O at 2.68 to 3.34 Å (of which 2 O are now 3.35 to 3.41 Å away), and lies 0.5 Å off the site. At a charge of +1, it has 2 O at 1.68 to 2.65 Å, where F had 3 La at 2.44 to 2.51 Å and 6 O at 2.68 to 2.95 Å (of which 3 La are now 3.01 to 3.30 Å away and 4 O are now 3.32 to 4.27 Å away), and lies 1.5 Å off the site. At a charge of +3, it has 3 O at 1.61 to 2.68 Å, where F had 3 La at 2.44 to 2.51 Å and 6 O at 2.68 to 2.95 Å (of which 3 La are now 3.22 to 3.83 Å away and 4 O are now 3.17 to 4.87 Å away), and lies 1.9 Å off the site.", "These energies put the crystal 8 meV per atom above its competing phases of other formulas, which is within the functional's error, so it is taken as level with them, which narrows the chemical potentials' range or fixes them.", "At a charge of −1 the defect can capture a hole from the valence-band top, which frees 2.83 eV. The atoms then move, by 4.1 amu^½ Å in mass-weighted distance, and give 0.88 eV to phonons, so the emission peaks at 1.95 eV. Of that relaxation, 0.30 eV is the correction for the cell's size, mostly for the ions' polarisation beyond it. The motion and its forces are only those within the cell. By the forces that set off that motion, the phonons' mean energy is 51 meV. That makes the band 0.50 eV wide at half its height in the cold, and 0.57 eV at 300 K. The classical barrier to capture and the Huang–Rhys factor are too sensitive to the small forces that were left on the initial structure to be given. Any error in HSE06's gap passes into these energies. This capture is at the level (0/−1), 2.83 eV above the valence-band top and 2.26 eV below the conduction-band bottom. That isn't among the levels above, since the state at a charge of 0 misses being stable by 0.25 eV where it comes nearest. In that state, with one unpaired electron and 75% of the atoms' spin on one S, it has 7 O at 2.71 to 3.28 Å and 3 La at 2.76 to 2.88 Å, where F had 3 La at 2.44 to 2.51 Å and 7 O at 2.68 to 3.27 Å (of which 1 O is now 3.42 Å away), and lies 0.5 Å off the site. Stiff modes rule the phonons' mean energy, so a Huang–Rhys factor made from it would be a lower bound. The hole is taken from its band's edge, though by this method it first traps itself in this crystal, by 1.06 eV, which would lower the zero-phonon line by as much. In our tests in GaN, this method's emission peaks were 0.15 to 0.9 eV too low.", "At a charge of +3 and +1 at least one starting structure didn't settle, or rearranged the whole cell, and is left out.", "F₂ and O₂ are taken as no richer than at 1000 K and 1 bar, and all else is at 0 K. With the Fermi level near enough to the valence-band top its energy is below zero, so it would form until it had pushed the Fermi level back.", "With two or more holes, this defect may have a lower structure than the search found, since the atoms around it can then bond or move in more ways than were tried. So the values that this is likeliest to change aren't given, and the others are for the structures that were found."]}, "run_times": {"this_property": ["Our DFT code, r²SCAN single point (48 atoms, 18 k-points): 17 s on 16 vCPUs (AMD EPYC).", "Our DFT code, HSE06 single point with band energies (48 atoms, 8 k-points, bands at 5 k-points): 8.1 min on 32 vCPUs (AMD EPYC).", "Our DFT code, r²SCAN single point with band energies (48 atoms, 32 k-points, bands at 4 k-points): 11 s on 16 vCPUs (AMD EPYC).", "Our DFT code, r²SCAN DFPT Γ-point phonons, permittivity and Born charges with their ground state (48 atoms, 18 k-points, further k-points of its own for the field's response): 5.0 min on 16 vCPUs (AMD EPYC).", "pydefect, finite-size charge corrections, 18 runs: 2 to 4 s each on 4 vCPUs (AMD EPYC), summing to 47 s.", "Our DFT code, r²SCAN single point, 6 runs (96 atoms, 1 k-point): from 32 s (charged cell) to 96 s (spin-polarised, charged cell) on 4 vCPUs (Intel Xeon), summing to 6.0 min.", "Its runs, timed or not, include those on the perfect crystal, and any on an element, but not those behind its hull of competing phases."]}}